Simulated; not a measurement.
{"property": "core-level binding energies and their shifts (XPS)", "surface": "Si(100)-(2×1), with one H on each dimer atom", "species": "What this step leaves on the surface.", "step": "Ligand exchange on a hydrogen-ended face, on Si(100)-(2×1), with one H on each dimer atom: CoCp₂ binds at Si–H and loses Cp as CpH", "equation": "Si–H* + CoCp₂ → Si–Co(C₅H₅)* + CpH", "notation": "A star marks what is bound to the surface. Cp is cyclopentadienyl.", "molecules": ["CoCp₂, bis(cyclopentadienyl)cobalt", "CpH, cyclopentadiene"], "structure_from": "r²SCAN+rVV10 in our DFT code relaxed it, after a search with a learned potential. In that functional the step's energy is +0.48 eV, where a negative one is downhill. That doesn't show that the step occurs, and the product may have lower forms.", "series": ["Core levels after a step on several surfaces: CoCp₂ binds at X–H and loses Cp as CpH, changing the surface", "Core levels after a step on Si(100)-(2×1), with one H on each dimer atom: M(C₅H₅)₂ binds at Si–H and loses Cp as CpH, changing the central atom M", "Core levels after a step on Si(100)-(2×1), with one H on each dimer atom: CoL₂ binds at Si–H and loses L as HL, changing the ligand L", "Core levels after a step on Si(100)-(2×1), with one H on each dimer atom: a precursor of Co binds at Si–H and loses Cp as CpH, changing the rest of the precursor"], "slab": "The slab was cut from the bulk crystal, with 7 atomic layers and an H-capped back. The lowest 2 layers and their H are held. Here its cell has 56 Si, 28 H, Co and 5 C in all, on 1.18 nm², which makes 0.85 of the added species per nm². This is the flat monohydride, whereas a wafer that was last cleaned in HF is rougher and richer in H.", "definition": "A binding energy is the energy that takes one electron out of that atom's core shell, with the other electrons relaxed and the nuclei held, as in the main line of an X-ray photoelectron spectrum (XPS). It counts from the clean face's vacuum level, with the substrate's own lines held where they are on the clean face, as spectra are aligned in practice. A measured spectrum counts from the sample's Fermi level, and so lies several eV lower, so it's the distances between the lines here, the substrate's included, that compare with one. A shift is this line less the other, so that a positive one is a higher binding energy. Its initial-state part is the change in the depth of the shell's Kohn–Sham level without a hole, and its final-state part is the rest, which is negative where the hole is better screened. Satellites, multiplets and vibrations are left out.", "method": "Plane-wave PAW DFT in VASP 6.6.1, in r²SCAN, HSE06 and PBEsol, all on that one structure, with a cutoff of 450 eV, real-space projectors, Gaussian smearing of 0.05 eV, a shifted 2×2 mesh, and the Coulomb kernel cut off across the vacuum. The PAW files are Si_GW, H, Co and C. Each energy is the difference of two self-consistent total energies, with and without the hole (ΔSCF). The hole is spherical and has no spin, and the rest of the core is frozen. The runs are spin-polarised, with the total moment held at 1 μB. The electron leaves the slab. Our own classical correction turns the thin slab, with a hole in every cell, into a thick solid with one hole. It treats the hole as a charge in a layered dielectric (after Komsa and Pasquarello, Phys. Rev. Lett. 110, 095505, 2013), whose permittivity is the slab's own answer to a field in r²SCAN. With a hole the bands' fillings are held, with few or no empty bands, so VASP's warnings of too few bands and of their order are expected. The energy is minimised until a step gains under 3 meV, or for at most 21 steps (twice, if those still gain over 30), in PBEsol from the ground state's orbitals, and then in each other functional from the last one's. That aims at the state which grows out of the ground state, though where the hole pulls an empty level down, electrons can drift into it. HSE06 took one point of that mesh, plus r²SCAN's change from there to the whole mesh. Charges are Bader's, from critic2, and count the hole's own. They're only a rough guide to a shift, since a hole makes its atom's basin swell, and the border between two atoms of one element moves easily. So a species' gain of Bader electrons overstates what the hole draws from the slab, most of all where its atom is bonded to the surface. A bond here is a distance within about 0.4 Å of the sum of two covalent radii.", "scale": "The calculation gives only differences, so each functional is made to match one measured line of each element, which no shift depends on: Co 2p3/2 at 778.06 eV from the Fermi level in CoTe₂ (as given by Shelke et al., 2025), with HSE06 made to match r²SCAN on CoCp(CO)2 gas instead; C 1s at 290.84 eV in CH4 gas (as given by Wang and Chong, 2025); Si 2p3/2 at 107.1 eV in SiH4 gas (our estimate from the 107.3 eV that Ozaki et al., 2016 give for Si 2p, which we take for the doublet's centre). ", "known_errors": "Our lab check was on bare and ended faces of Si, Ge, diamond and SiC, small organic molecules on Si and Ge, and bare III–V faces. r²SCAN missed 31 measured shifts between two lines of one element in one sample by 0.12 eV on average, or 25% of their mean size (HSE06 by 0.12 eV and PBEsol by 0.14 eV), and by 0.6 at most, and had the right sign in 24 of the 25 of 0.2 eV or more. It missed 6 distances between lines of unlike elements by 0.17 eV on average, or 0.06% (HSE06 by 0.16 eV and PBEsol by 0.24 eV), and by 0.3 at most. In a change of those from one species or surface to another it missed by 0.23 eV, or 25% of the changes' mean size. That met our own marks. It had no case like this one, with such a species on this sort of substrate, so these values' errors may be larger. A transition metal's own line in a compound is less sure: r²SCAN missed 6 measured shifts of Ti, Cr, Fe and Co between gases by 0.45 eV on average, or 18% (HSE06 by 0.30 eV). The scale of Co is set in a metallic crystal, and carries over to other materials less well. On such scales r²SCAN's binding energies of gases were off from measurements by -0.1 to +0.1 eV for Sn, -1.2 to -0.3 eV for Ti, -1.1 to -0.3 eV for Cr, +0.3 to +0.4 eV for Fe and +0.2 to +0.9 eV for Co (at most 0.3%), and no other element was tested. A distance between such a line and another element's has that error too, and shifts between like compounds should be surer. On the molecules by which we chose the PAW files, r²SCAN's shifts differed on average from those of all-electron PySCF, whose whole core relaxes, by 0.04 eV for Co (5%; 2 molecules; 0.17 eV in the final-state part alone), 0.05 eV for C (1%; 10 molecules; 0.03 eV in the final-state part alone) and 0.18 eV for Si (7%; 6 molecules; 0.11 eV in the final-state part alone). In tests on a few insulators and semiconductors, a line moved by 0.03 eV on average and 0.16 at most with the holes twice as far apart, at the same coverage (21 holes, in PBEsol); by 0.03 eV on average and 0.10 at most with a thicker slab (9 holes, in PBEsol); by 0.01 eV on average and 0.08 at most with a finer k-mesh (15 holes, in PBEsol); by 0.03 eV on average and 0.13 at most with a cutoff of 600 eV and exact projectors (9 holes, in r²SCAN). No shift of a surface species from a free molecule was checked against measurements, and such a one also has the error of the face's vacuum level. The lines are for this coverage, and include the field of the species in the other cells. In three PBEsol tests outside metals, a quarter of the coverage moved a line by 0.14 to 0.37 eV, or 14 to 27% of the species' change to the vacuum level. A line also depends on its structure: bonds 0.02 Å shorter moved one molecule's Hf 4f by 0.22 eV.", "substrate": {"about": "Its own lines are of a hole on one atom near the clean slab's middle, which is only 4 Å under its outermost atoms, moved by their initial-state shifts to the mean of that element's atoms there.", "binding_energy_eV": {"Si 2p3/2": {"r²SCAN": 103.85, "HSE06": 103.91, "PBEsol": 103.99}}, "standard_deviation_of_those_atoms'_levels_in_r²SCAN_eV": {"Si": 0.17}, "electronic_permittivity_in_the_slab's_middle_in_r²SCAN": 11.7, "change_of_the_vacuum_level_from_the_clean_face's_in_r²SCAN_eV": -0.41}, "lines": [{"line": "Co 2p3/2", "atom": "Co1", "which_is": "Co in C5H5Co, bonded to 5 C, and to 3 Si of the surface", "atoms_like_it_with_itself": 1, "bond_lengths_ang": {"C": [2.07, 2.07, 2.11, 2.11, 2.15], "surface Si": [2.31, 2.32, 2.32]}, "height_over_the_clean_face's_outermost_heavy_atom_ang": 1.0, "doubt": "The atom has a moment, so its measured line is split by the hole's spin, and this is only about the mean of those parts.", "binding_energy_eV": {"r²SCAN": 783.76, "HSE06": 783.96, "PBEsol": 783.49}, "shifts": [{"from": "free CoCp(CO)2's Co bonded to 7 C", "eV": {"r²SCAN": -2.71, "HSE06": -2.52, "PBEsol": -2.94}, "initial-state_part_in_r²SCAN_eV": -0.16, "final-state_part_in_r²SCAN_eV": -2.55}], "in_r²SCAN": {"bader_charge_without_and_with_the_hole_e": [0.06, 0.03], "species'_gain_of_bader_electrons_with_the_hole": 0.72, "moment_without_and_with_the_hole_muB": [0.98, 0.34], "correction_for_the_hole's_images_already_included_eV": 2.42}}, {"line": "C 1s", "atom": "C2", "which_is": "C in C5H5Co, bonded to H, 2 C and Co", "atoms_like_it_with_itself": 5, "bond_lengths_ang": {"H": [1.08], "C": [1.42, 1.44], "Co": [2.07]}, "height_over_the_clean_face's_outermost_heavy_atom_ang": 2.9, "doubt": "Its energy was slow to settle, probably as electrons drifted into a level that the hole pulls down. So every functional's value may include some or all of that transfer, and a measured line may be split, or lie higher. ", "binding_energy_eV": {"r²SCAN": 289.4, "HSE06": 289.37, "PBEsol": 289.41}, "shifts": [{"from": "free CH4's C bonded to 4 H", "eV": {"r²SCAN": -1.44, "HSE06": -1.47, "PBEsol": -1.43}, "initial-state_part_in_r²SCAN_eV": 1.92, "final-state_part_in_r²SCAN_eV": -3.36}], "in_r²SCAN": {"bader_charge_without_and_with_the_hole_e": [-0.24, -1.24], "species'_gain_of_bader_electrons_with_the_hole": 0.5, "range_of_the_like_atoms'_initial-state_shifts_from_this_one_eV": [-0.27, 0.17], "correction_for_the_hole's_images_already_included_eV": 2.73}}, {"line": "Si 2p3/2", "atom": "Si3", "which_is": "surface Si bonded to H and 2 Si, and to Co of the species", "atoms_like_it_with_itself": 1, "bond_lengths_ang": {"H": [1.51], "Si": [2.39, 2.41], "species Co": [2.32]}, "height_over_the_clean_face's_outermost_heavy_atom_ang": 0.3, "binding_energy_eV": {"r²SCAN": 104.1, "HSE06": 104.17, "PBEsol": 104.19}, "shifts": [{"from": "the substrate's own line", "eV": {"r²SCAN": 0.25, "HSE06": 0.26, "PBEsol": 0.2}, "initial-state_part_in_r²SCAN_eV": 0.09, "final-state_part_in_r²SCAN_eV": 0.16}], "in_r²SCAN": {"bader_charge_without_and_with_the_hole_e": [0.78, -0.44], "correction_for_the_hole's_images_already_included_eV": 2.45}}, {"line": "Si 2p3/2", "atom": "Si4", "which_is": "surface Si bonded to 3 Si, and to Co of the species", "atoms_like_it_with_itself": 2, "bond_lengths_ang": {"Si": [2.29, 2.32, 2.38], "species Co": [2.31]}, "height_over_the_clean_face's_outermost_heavy_atom_ang": -0.2, "binding_energy_eV": {"r²SCAN": 103.64, "HSE06": 103.68, "PBEsol": 103.82}, "shifts": [{"from": "the substrate's own line", "eV": {"r²SCAN": -0.21, "HSE06": -0.23, "PBEsol": -0.17}, "initial-state_part_in_r²SCAN_eV": -0.06, "final-state_part_in_r²SCAN_eV": -0.15}], "in_r²SCAN": {"bader_charge_without_and_with_the_hole_e": [0.0, -1.25], "correction_for_the_hole's_images_already_included_eV": 2.42}}], "agreement_of_the_functionals": {"shifts_whose_sign_they_agree_on": 4, "shifts_whose_sign_they_disagree_on": 0, "their_mean_span": "0.14 eV, or 13% of the shifts' mean size"}, "clean_face's_top_atoms'_binding_energies_in_r²SCAN_eV": ["Si bonded to H and 3 Si, 0.0 Å deep: 104.12", "Si bonded to 4 Si, 1.2 Å deep: 103.87"], "structure": {"about": "In Å, with z along the outward normal. The atoms with lines are numbered, and the rest of the species and the slab's nearest atoms follow.", "cell_ang": [[10.872, 0.0, 0.0], [0.0, 10.872, 0.0], [0.0, 0.0, 23.0]], "atoms": ["Co1 0.00 0.00 0.00", "C2 0.69 0.65 1.84", "Si3 -0.99 -1.97 -0.71", "Si4 1.75 0.86 -1.23", "C 0.08 1.76 1.15", "C -1.28 1.46 0.93", "C -1.53 0.16 1.44", "C -0.31 -0.33 2.02", "H 0.58 2.69 0.89", "H -2.00 2.09 0.44", "H -2.47 -0.35 1.43", "H -0.19 -1.30 2.49", "H 1.72 0.59 2.15", "H -1.64 -2.51 0.54", "Si -0.10 0.07 -2.32", "H 9.20 4.36 0.34", "Si 2.63 2.77 -2.22", "Si 3.43 -0.82 -1.09", "Si 0.75 -3.59 -1.02", "Si -2.71 -2.66 -2.25", "H 6.48 1.58 0.35", "Si 7.90 2.89 -2.27", "Si 8.83 4.70 -1.07", "Si 6.11 1.96 -1.05", "H 1.21 -4.07 0.32", "H 3.76 -1.15 0.33", "Si 3.88 1.43 -3.73", "Si 1.14 -1.34 -3.71"]}, "run_times": ["the ground state of a slab in VASP, in PBEsol and then r²SCAN, with its answer to a field (90 atoms): 924 s on 16 vCPUs (AMD EPYC).", "the ground state of a slab in VASP, in PBEsol and then r²SCAN and then HSE06 (90 atoms): 971 s on 16 vCPUs (AMD EPYC).", "a core hole of a slab in VASP, in PBEsol and then r²SCAN, 4 runs (90 atoms): 433 to 630 s each on 16 vCPUs (AMD EPYC, Intel Xeon).", "a core hole of a slab in VASP, in PBEsol and then r²SCAN and then HSE06, 4 runs (90 atoms): 616 to 1,364 s each on 16 vCPUs (AMD EPYC)."]}